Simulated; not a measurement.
{"formula": "ZnTiO3", "space_group": "R3c", "property": "Seebeck coefficient against doping and temperature", "of": {"carriers": "holes"}, "method": {"name": "Boltzmann equation at a constant relaxation time, on r²SCAN's bands with spin–orbit coupling", "program": "The DFT code and BoltzTraP2 26.3.1"}, "notes": ["BoltzTraP2 interpolated the bands from 225 k-points that symmetry leaves distinct, and misses further points near the edges by about 1 meV.", "Each mass is that of one parabolic band with as many holes and the same conductivity or Seebeck coefficient.", "The values without an axis are for grains of all orientations side by side.", "While one sign of carrier conducts, the coefficient depends on how the relaxation time changes with energy, and not on its length. The second set of values has scattering in proportion to the density of states, which in doped crystals missed measurements by more, nearly always falling short, and sometimes had the wrong sign.", "Doping only moves the Fermi level in the static crystal's bands, which is crude at 10²¹ per cm³. Phonon drag and polarons are left out, and whether the crystal can be so doped or so heated isn't calculated.", "The remaining notes are on the crystal's structure and ground state.", "A real form can lie above another if it is made at high pressure or temperature. DFT can also misrank two forms, as r²SCAN puts rutile above anatase, and hcp Co above bcc.", "In a wide-gap oxide of Ti, V, Nb, Ta, Mo or W, the gap in r²SCAN is typically 0 to 15% below the measured edge of absorption, by our tests."], "caution": "Some of these results are doubtful; see the notes after them.", "structure": {"cell": {"a": 5.083, "c": 13.752}, "sites": [["Zn", "6a", 0, 0, 0], ["Ti", "6a", 0, 0, 0.2204], ["O", "18b", 0.0429, 0.3434, 0.2829]], "relaxed_in": "r²SCAN", "starting_structure": "a calculated one from the Materials Project"}, "values": {"net_doping_per_cm3": [1e+18, 1e+19, 1e+20, 1e+21], "seebeck_coefficient_microvolt_per_K": {"300 K": [683, 486, 293, 133], "600 K": [802, 604, 407, 223], "900 K": [863, 665, 467, 274]}, "seebeck_coefficient_with_scattering_by_density_of_states_microvolt_per_K": {"300 K": [598, 401, 213, 67], "600 K": [714, 516, 320, 143], "900 K": [784, 586, 389, 202]}, "seebeck_coefficient_by_axis_microvolt_per_K": {"a": {"300 K": [675, 477, 284, 124], "600 K": [790, 591, 395, 211], "900 K": [850, 652, 454, 262]}, "c": {"300 K": [712, 514, 320, 156], "600 K": [833, 635, 437, 249], "900 K": [888, 690, 492, 297]}}, "conductivity_over_relaxation_time_1e18_per_ohm_m_s": {"300 K": [0.0098, 0.098, 0.97, 8.7], "600 K": [0.0082, 0.082, 0.81, 7.7], "900 K": [0.0071, 0.071, 0.7, 6.8]}, "conductivity_over_relaxation_time_by_axis_1e18_per_ohm_m_s": {"a": {"300 K": [0.011, 0.11, 1.1, 9.4], "600 K": [0.0087, 0.087, 0.86, 7.9], "900 K": [0.0071, 0.071, 0.7, 6.7]}, "c": {"300 K": [0.0067, 0.067, 0.68, 7.2], "600 K": [0.0072, 0.072, 0.72, 7.3], "900 K": [0.0071, 0.071, 0.71, 7.1]}}, "fermi_level_below_the_valence_band_top_eV": {"300 K": [-0.13, -0.07, -0.01, 0.07], "600 K": [-0.34, -0.22, -0.1, 0.03], "900 K": [-0.57, -0.4, -0.22, -0.03]}, "conductivity_mass_in_electron_masses": {"300 K": [2.9, 2.9, 2.9, 3.2], "600 K": [3.4, 3.4, 3.5, 3.7], "900 K": [4.0, 4.0, 4.0, 4.1]}, "seebeck_mass_in_electron_masses": {"300 K": [4.4, 4.4, 4.5, 5.1], "600 K": [5.5, 5.5, 5.5, 5.8], "900 K": [5.8, 5.8, 5.8, 5.9]}, "highest_power_factor_over_relaxation_time_1e10_W_per_m_K2_s": {"300 K": 15, "600 K": 38, "900 K": 51}, "doping_at_that_power_factor_per_cm3": {"300 K": 1e+21, "600 K": 1e+21, "900 K": 1e+21}, "seebeck_coefficient_at_that_power_factor_microvolt_per_K": {"300 K": 133, "600 K": 223, "900 K": 274}, "gap_of_these_bands_eV": 3.26}, "ground_state": {"method": "r²SCAN", "program": "dft", "energy_above_hull_meV_per_atom": 35, "magnetic_order": "none"}, "notes_on_the_results": {"notes": ["The bands have a gap of 3.26 eV, against a gap of 3.28 eV without spin–orbit coupling.", "Within 0.3 eV of their top, the valence bands have maxima at Γ (one valley) and at Γ (one valley, 0.02 eV lower).", "The highest power factor is sought among the dopings of 10¹⁷ to 10²¹ per cm³ that give the coefficient the carriers' own sign, and leave the Fermi level within 0.5 eV of the gap. At 300, 600 and 900 K it is still rising at one of those limits.", "The remaining notes are on the crystal's structure and ground state.", "Another structure of this formula, one from the Materials Project in space group R-3, lies 26 meV per atom below the crystal."], "on_the_method": {"known_error": "In our only tests with gaps over 1 eV in r²SCAN, on three oxides and TiCoSb, whose gaps reach 2.2 eV, it fell short of all 14 measured coefficients, typically by a third."}}, "run_times": {"this_property": ["r²SCAN+SOC single point with band energies, 2 runs (10 atoms, 108 k-points): 8 s (bands at 49 k-points) and 26 s (bands at 216 k-points) on 16 vCPUs (AMD EPYC).", "BoltzTraP2, band interpolation and Boltzmann transport (10 atoms, 26 bands, 225 irreducible k-points): 16 s on 4 vCPUs (Intel Xeon).", "BoltzTraP2, band interpolation and search for valleys (10 atoms, 26 bands, 225 irreducible k-points): 3 s on 4 vCPUs (Intel Xeon).", "Together these used 10 vCPU-minutes."]}}